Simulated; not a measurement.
{"formula": "K", "space_group": "Fm-3m", "property": "Bader charges", "method": {"name": "r²SCAN, with Bader's analysis of the density", "program": "our DFT code", "known_error": "In our tests on over 100 crystals, our DFT code's and VASP's mean charges of an element differed by 0.01 e in the median, and by about 0.3 e at most, in perchlorates, where our DFT code's match a calculation with all the electrons."}, "notes": ["A Bader charge is not an oxidation state: in a salt it's usually smaller, and in an alloy it also counts how the atoms share the space.", "Our own script averages the atoms' charges, and gives any maximum of the density on a bond between two like atoms of a non-metal or metalloid to those atoms.", "Electrons between the atoms, as in an electride, count as an atom's unless the density has a maximum there."], "caution": "Some of these results are doubtful; see the notes after them.", "values": {"mean_charges_e": {"K": null}, "mean_basin_volumes_Å3": {"K": 67.4}, "electrons_outside_the_atoms_per_formula_unit": null}, "structure": {"cell": {"a": 6.747}, "sites": [["K", "4a", 0, 0, 0]], "relaxed_in": "r²SCAN", "starting_structure": "a calculated one from the Materials Project"}, "ground_state": {"method": "r²SCAN", "program": "our DFT code", "energy_above_hull_meV_per_atom": 0, "magnetic_order": "none"}, "notes_on_the_results": {"notes": ["The density has maxima away from the nuclei, whose 0.15 electrons per formula unit belong to no atom.", "Some are so faint that a small change of the density could remove them. K has +0.15 e with them and about +0.00 without, so its charge is not settled.", "The basins leave out 12% of the cell, where the density is under 0.001 electrons per bohr³ or belongs to no atom."]}, "run_times": {"this_property": ["Our DFT code, r²SCAN single point with Bader charges (1 atom, 14×14×14 k-mesh): 4 s on 4 vCPUs (AMD EPYC)."]}}